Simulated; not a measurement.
{"material": "amorphous SiO₂/largely crystalline HfO₂ with an oxide layer of 75% Ag and 25% Mo", "family": "dipole layers between amorphous silica and largely crystalline hafnia", "design": {"dopant": "Mo", "codopant": "Ag", "share": 75}, "added_cations_1e14_per_cm2": {"Ag": 5.44, "Mo": 1.81}, "method": "Learned potentials made this structure. NEP89 quenched the two films, and PET-MAD relaxed them, and then, with every mass set to 25 u, melted the middle of the stack at 5000 K, held it at 3200 K for 4.5 ps, cooled it to 1400 K in 9 ps and then to 100 K, and relaxed it. r²SCAN at 500 eV (PAW, Γ point, dipole correction) then relaxed it for up to 12 steps, towards 0.12 eV/Å. Atoms tagged 0 stayed where the potentials put them, and those tagged 2 moved as one body. The undoped stacks' and crystalline oxides' values were calculated beforehand in the DFT code, with the same PAW files. A threshold shift is the vacuum step of a blank, which is the same stack with a layer of HfO₂, less this stack's.", "check_against_measurements": "This method missed its check: for six elements, differences between mean shifts were 0.32 V off, where 0.25 was allowed and predicting no change gives 0.44. That supports a large change's direction, and not its size. The other quantities are unchecked. No measured shift was compared for Ag. No measured shift was compared for Mo.", "limits": "There is no silicon channel, gate metal or fixed charge, and the layer was put at the interface by hand. The potentials have no explicit long-range electrostatics. PET-MAD's energies favour large dipoles more than r²SCAN's do, so it probably exaggerates differences between layers. The slab's free faces can set its gap. The melt's height is fixed by an assumed volume for each oxide, which the added thickness mostly repeats.", "note": "This is one small glass. Its step scatters from glass to glass by 0.6 to 1.2 V, depending on the layer, so only the mean of many is a prediction. A state's shares are as the DFT code divides it among the atoms, and another division would give other shares.", "zero_of_the_shifts": "The blank only adds HfO₂ to HfO₂, which should shift nothing, yet its vacuum step lies 0.26 ± 0.05 V from that of the stack with no layer, for an unknown cause. So the zero of these shifts is unsure by about that much, and those from the blank were mostly more negative than the measured ones.", "threshold_shift_of_all_cells_V": {"mean": -0.892, "standard_error": 0.084, "cells": 124, "mean_from_the_stack_with_no_layer": -0.617}, "r2SCAN": {"vacuum_step_hafnia_less_silica_eV": -0.327, "slab_gap_eV": 2.12, "highest_filled_state_shares": {"O": 0.48, "Si": 0.0, "Hf": 0.03, "Mo": 0.01, "Ag": 0.47}, "lowest_empty_state_shares": {"O": 0.38, "Si": 0.01, "Hf": 0.03, "Mo": 0.56, "Ag": 0.03}, "threshold_shift_V": -1.261, "largest_force_left_eV_per_angstrom": 0.081, "dopants": {"Ag": {"effective_coordination_number": 3.25, "oxygen_bond_angstrom": 2.303, "share_of_its_oxygens_on_Si": 0.6, "share_of_its_oxygens_on_Hf": 0.5}, "Mo": {"effective_coordination_number": 4.09, "oxygen_bond_angstrom": 1.796, "share_of_its_oxygens_on_Si": 0.22, "share_of_its_oxygens_on_Hf": 0.44}}, "Si_O_Si_bridges": 44, "oxygens_on_one_Si": 9, "O_O_bonds": 0}, "structure_from_the_learned_potentials": {"cell_angstrom": [10.5, 10.5, 29.0], "elements": "O Si O O Si O O O O O O O Si Si O O Si Si O O Si O O O O O O Si Si O Si Si O Si Si Si O Si O O O Si Si O O O O O Si Si O O Si Si O O O O O O Si O O O O Si O O O O Si O O O O Hf O O Hf O O O O O O O Hf O O O O O O Hf O O O O Hf O O O Hf Hf O O Hf Hf O O O O O O O O Hf O Hf O Hf Hf O Hf O Hf O Hf O Hf Hf O Hf O O Hf O Hf Hf O O Hf O Hf O Mo Ag O Ag Mo Ag O O O O O Ag O O Ag Ag", "tags": "11101010001001110000010010011111101100010101111100010010000101001011001012222211221111222121212211221211112221111112122212222121211121212221121111111111111111111", "positions_angstrom": [[3.007, 4.734, 10.427], [4.782, 9.623, 11.802], [0.083, 1.239, 10.426], [10.174, 3.996, 5.224], [4.463, 1.953, 11.044], [6.128, 1.006, 5.702], [5.819, 1.804, 10.221], [4.032, 7.667, 8.325], [0.287, 7.834, 7.54], [8.171, 8.088, 7.89], [4.519, 9.532, 10.174], [9.475, 1.37, 5.615], [5.433, 10.312, 6.596], [2.847, 3.614, 9.258], [9.931, 8.938, 9.871], [8.931, 10.296, 11.859], [9.619, 8.668, 8.29], [2.504, 10.096, 6.858], [2.319, 4.42, 5.602], [2.261, 8.677, 6.056], [0.765, 8.012, 5.996], [7.015, 7.022, 10.012], [1.303, 0.606, 6.485], [10.314, 9.224, 5.385], [9.554, 4.549, 12.967], [5.412, 8.695, 6.279], [7.575, 3.194, 5.526], [2.033, 8.359, 11.828], [6.993, 9.36, 16.544], [3.457, 2.227, 9.819], [6.338, 6.89, 11.517], [7.668, 0.781, 11.478], [9.806, 3.988, 9.902], [4.936, 7.294, 7.021], [4.014, 4.755, 11.702], [0.404, 2.858, 10.374], [6.409, 2.52, 7.828], [6.594, 1.3, 8.889], [6.242, 6.45, 7.468], [1.346, 3.096, 9.051], [8.523, 5.543, 8.448], [10.233, 10.204, 10.9], [10.264, 0.127, 6.269], [7.889, 0.858, 9.813], [1.068, 3.321, 11.792], [6.137, 7.972, 16.643], [5.145, 5.804, 11.356], [6.067, 0.189, 16.593], [9.132, 2.937, 5.932], [0.816, 5.0, 5.856], [6.099, 10.469, 8.079], [2.387, 7.974, 10.293], [6.217, 2.586, 6.203], [9.75, 4.507, 8.322], [3.378, 8.905, 12.546], [9.269, 3.171, 7.537], [0.504, 5.069, 7.454], [4.152, 6.164, 6.145], [0.719, 6.55, 5.292], [5.7, 8.261, 12.056], [3.755, 4.588, 6.375], [3.168, 5.066, 13.056], [2.544, 9.824, 8.45], [3.454, 4.271, 7.939], [1.003, 9.666, 11.781], [7.463, 6.754, 8.461], [4.01, 0.72, 12.0], [8.008, 2.187, 12.292], [3.888, 0.28, 6.455], [4.923, 3.544, 5.877], [3.397, 8.756, 9.317], [9.679, 10.195, 7.732], [9.341, 0.573, 20.119], [2.686, 2.446, 21.756], [10.46, 2.437, 21.951], [4.09, 7.687, 22.246], [2.718, 0.689, 23.707], [7.969, 0.689, 23.707], [1.102, 5.128, 13.032], [3.944, 7.575, 20.131], [10.454, 5.934, 21.955], [7.964, 4.188, 23.722], [0.156, 10.24, 15.654], [1.534, 7.887, 19.285], [3.741, 2.394, 18.005], [6.804, 7.874, 19.442], [9.336, 4.184, 22.246], [2.714, 4.186, 23.716], [0.279, 0.682, 23.766], [7.342, 2.705, 14.88], [2.677, 5.932, 21.759], [8.962, 4.337, 20.164], [7.927, 5.932, 21.761], [7.558, 3.674, 16.731], [7.936, 2.448, 21.76], [10.46, 9.432, 21.947], [1.699, 0.449, 18.99], [6.073, 5.513, 19.095], [1.427, 2.437, 23.338], [7.966, 7.685, 23.712], [0.697, 2.896, 19.325], [5.525, 7.692, 23.776], [5.149, 7.491, 18.441], [9.317, 2.491, 19.502], [3.734, 6.045, 17.97], [3.525, 4.188, 19.949], [4.09, 4.188, 22.246], [6.678, 2.44, 23.343], [5.206, 9.436, 21.954], [7.371, 6.384, 12.635], [3.966, 0.757, 20.132], [4.266, 9.389, 18.265], [9.188, 7.641, 20.106], [6.665, 0.207, 19.49], [8.506, 5.35, 17.681], [0.275, 7.685, 23.771], [10.37, 5.498, 16.613], [5.53, 0.688, 23.769], [9.342, 7.683, 22.243], [5.522, 4.188, 23.775], [8.17, 9.431, 19.604], [4.095, 0.69, 22.242], [2.714, 7.685, 23.713], [6.674, 5.937, 23.346], [5.211, 2.441, 21.953], [4.8, 4.207, 18.213], [5.203, 5.94, 21.96], [2.73, 9.403, 19.624], [2.684, 9.435, 21.758], [2.338, 6.105, 19.482], [7.981, 6.058, 19.588], [1.047, 5.345, 18.151], [1.426, 9.432, 23.338], [8.3, 9.395, 17.528], [7.936, 9.435, 21.759], [2.516, 2.25, 19.618], [0.272, 4.184, 23.772], [9.346, 0.684, 22.241], [6.676, 9.437, 23.34], [8.899, 2.414, 17.609], [7.782, 9.313, 15.079], [1.422, 5.932, 23.342], [6.296, 2.763, 18.208], [5.264, 0.87, 18.383], [10.09, 7.462, 16.4], [9.627, 8.888, 15.381], [6.638, 6.867, 14.645], [1.02, 5.256, 14.944], [0.219, 0.933, 17.465], [8.846, 3.107, 13.787], [9.312, 7.206, 11.964], [10.145, 2.053, 14.075], [9.115, 4.24, 15.47], [4.617, 3.268, 11.973], [5.717, 4.604, 16.412], [6.32, 0.08, 12.097], [4.468, 4.936, 14.78], [10.019, 8.386, 13.813], [1.263, 7.021, 12.374], [6.219, 0.804, 14.289], [1.822, 1.273, 12.752]]}, "structure_after_r2SCAN": {"cell_angstrom": [10.5, 10.5, 29.0], "elements": "O Si O O Si O O O O O O O Si Si O O Si Si O O Si O O O O O O Si Si O Si Si O Si Si Si O Si O O O Si Si O O O O O Si Si O O Si Si O O O O O O Si O O O O Si O O O O Si O O O O Hf O O Hf O O O O O O O Hf O O O O O O Hf O O O O Hf O O O Hf Hf O O Hf Hf O O O O O O O O Hf O Hf O Hf Hf O Hf O Hf O Hf O Hf Hf O Hf O O Hf O Hf Hf O O Hf O Hf O Mo Ag O Ag Mo Ag O O O O O Ag O O Ag Ag", "tags": "11101010001001110000010010011111101100010101111100010010000101001011001012222211221111222121212211221211112221111112122212222121211121212221121111111111111111111", "positions_angstrom": [[2.925, 4.682, 10.376], [4.779, 9.571, 11.783], [0.07, 1.182, 10.386], [10.174, 3.996, 5.224], [4.452, 1.924, 11.032], [6.128, 1.006, 5.702], [5.828, 1.779, 10.23], [4.032, 7.667, 8.325], [0.287, 7.834, 7.54], [8.171, 8.088, 7.89], [4.503, 9.516, 10.162], [9.475, 1.37, 5.615], [5.433, 10.312, 6.596], [2.829, 3.55, 9.216], [9.938, 8.896, 9.869], [8.91, 10.257, 11.831], [9.619, 8.668, 8.29], [2.504, 10.096, 6.858], [2.319, 4.42, 5.602], [2.261, 8.677, 6.056], [0.765, 8.012, 5.996], [7.013, 7.04, 9.994], [1.303, 0.606, 6.485], [10.314, 9.224, 5.385], [9.526, 4.449, 12.812], [5.412, 8.695, 6.279], [7.575, 3.194, 5.526], [2.008, 8.329, 11.815], [6.837, 9.229, 16.258], [3.48, 2.181, 9.774], [6.292, 6.827, 11.469], [7.642, 0.707, 11.415], [9.863, 3.982, 9.888], [4.936, 7.294, 7.021], [3.969, 4.737, 11.618], [0.423, 2.788, 10.33], [6.409, 2.52, 7.828], [6.594, 1.3, 8.889], [6.242, 6.45, 7.468], [1.347, 2.991, 8.986], [8.523, 5.543, 8.448], [10.223, 10.162, 10.903], [10.264, 0.127, 6.269], [7.892, 0.814, 9.758], [1.111, 3.226, 11.736], [5.99, 7.836, 16.38], [5.097, 5.763, 11.192], [5.884, 0.038, 16.333], [9.132, 2.937, 5.932], [0.816, 5.0, 5.856], [6.099, 10.469, 8.079], [2.361, 7.964, 10.274], [6.217, 2.586, 6.203], [9.75, 4.507, 8.322], [3.354, 8.887, 12.528], [9.269, 3.171, 7.537], [0.504, 5.069, 7.454], [4.152, 6.164, 6.145], [0.719, 6.55, 5.292], [5.637, 8.17, 12.046], [3.755, 4.588, 6.375], [3.12, 5.095, 12.948], [2.544, 9.824, 8.45], [3.454, 4.271, 7.939], [0.983, 9.637, 11.797], [7.463, 6.754, 8.461], [4.026, 0.701, 12.015], [7.948, 2.139, 12.158], [3.888, 0.28, 6.455], [4.923, 3.544, 5.877], [3.38, 8.746, 9.313], [9.679, 10.195, 7.732], [9.16, 0.361, 19.843], [2.484, 2.246, 21.475], [10.259, 2.238, 21.67], [3.889, 7.487, 21.965], [2.517, 0.489, 23.426], [7.768, 0.49, 23.426], [1.055, 5.07, 12.913], [3.776, 7.392, 19.847], [10.252, 5.734, 21.674], [7.762, 3.989, 23.441], [0.068, 10.02, 15.318], [1.362, 7.692, 19.014], [3.558, 2.219, 17.727], [6.632, 7.686, 19.143], [9.135, 3.985, 21.966], [2.512, 3.986, 23.436], [0.078, 0.483, 23.485], [7.242, 2.595, 14.666], [2.476, 5.732, 21.478], [8.773, 4.129, 19.885], [7.726, 5.732, 21.48], [7.414, 3.5, 16.516], [7.735, 2.248, 21.48], [10.259, 9.233, 21.666], [1.526, 0.254, 18.67], [5.892, 5.325, 18.864], [1.226, 2.237, 23.058], [7.765, 7.485, 23.431], [0.519, 2.687, 19.023], [5.324, 7.492, 23.495], [4.974, 7.314, 18.156], [9.146, 2.281, 19.251], [3.568, 5.853, 17.694], [3.352, 3.991, 19.693], [3.888, 3.989, 21.965], [6.477, 2.24, 23.062], [5.005, 9.237, 21.673], [7.332, 6.246, 12.535], [3.779, 0.564, 19.851], [4.086, 9.2, 17.981], [9.005, 7.446, 19.827], [6.479, -0.005, 19.2], [8.342, 5.191, 17.434], [0.074, 7.486, 23.49], [10.216, 5.377, 16.436], [5.328, 0.489, 23.488], [9.14, 7.483, 21.962], [5.321, 3.989, 23.494], [7.994, 9.234, 19.326], [3.894, 0.49, 21.961], [2.513, 7.485, 23.433], [6.472, 5.738, 23.065], [5.01, 2.241, 21.672], [4.632, 4.021, 17.983], [5.002, 5.74, 21.679], [2.54, 9.216, 19.335], [2.483, 9.236, 21.477], [2.19, 5.928, 19.234], [7.792, 5.864, 19.34], [0.883, 5.146, 17.947], [1.225, 9.233, 23.058], [8.148, 9.248, 17.238], [7.735, 9.236, 21.478], [2.331, 2.055, 19.334], [0.071, 3.984, 23.492], [9.145, 0.485, 21.96], [6.475, 9.237, 23.06], [8.7, 2.19, 17.369], [7.623, 9.229, 14.803], [1.221, 5.733, 23.062], [6.116, 2.575, 17.954], [5.077, 0.682, 18.123], [9.919, 7.329, 16.198], [9.448, 8.723, 15.132], [6.574, 6.66, 14.523], [0.93, 5.145, 14.802], [0.075, 0.82, 17.079], [8.804, 3.013, 13.642], [9.308, 6.892, 11.678], [10.09, 1.93, 13.91], [9.049, 4.062, 15.3], [4.57, 3.259, 11.931], [5.595, 4.454, 16.208], [6.312, -0.032, 12.004], [4.33, 4.87, 14.661], [9.746, 8.119, 13.579], [1.231, 6.99, 12.321], [5.901, 0.824, 14.147], [1.76, 1.201, 12.886]]}, "run_times": ["melt and quench of 2 cells with the learned potential PET-MAD, 64 runs (161 atoms): 1,907 to 6,423 s each on 4 vCPUs (AMD EPYC, Intel Xeon).", "r²SCAN relaxation, 124 runs (161 atoms): 119 to 1,151 s each on 16 vCPUs (AMD EPYC, Intel Xeon).", "HSE06 single point, 4 runs (161 atoms): 482 to 932 s each on 16 vCPUs (AMD EPYC, Intel Xeon)."]}